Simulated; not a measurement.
{"formula": "Ba2Zn6Ga3", "space_group": "P-62m", "property": "optical response and colour of a metal", "method": {"name": "r²SCAN", "program": "dft", "known_error": "In our tests on 21 metals, its reflectance near 633 nm missed the measured one by 4 percentage points in the median, but by 19 to 28 in copper, TiN and AuAl₂, and in an earlier test by 38 in VN."}, "notes": ["The spectrum is that of independent particles, without local fields or spin–orbit coupling. The free electrons' damping isn't calculated, but taken as 0.1 eV. The transitions between bands are smeared by 0.1 eV, and their lifetimes, which would smooth peaks and dips, are left out.", "A reflectance is a flat surface's at normal incidence, and the colour is that of its mirror reflection in daylight. They and ε are means over polarisations. The film is free-standing and has that mean ε, and the sunlight is AM1.5G. The sphere is far smaller than the wavelength, and a value for a range is a mean over photon energy. The dip is the lowest clear local minimum from 390 to 750 nm, and its place is only rough.", "The lowest plasmon is taken as the first energy at which ε₁ rises through zero with an ε₂ under 2, or under 5 if that zero is sharp. The strongest peak of energy loss can lie far higher. Over 8 eV ε₁ often grazes zero, so the plasmon can be many eV wide, and another zero could have counted. Its energy hasn't been tested against measurement."], "structure": {"cell": {"a": 8.075, "c": 4.272}, "sites": [["Ba", "2c", "1/3", "2/3", 0], ["Zn", "3f", 0.1803, 0, 0], ["Zn", "3g", 0.711, 0, 0.5], ["Ga", "3g", 0.3504, 0, 0.5]], "relaxed_in": "r²SCAN", "starting_structure": "a calculated one from the Alexandria database"}, "values": {"unscreened_plasma_energy_of_free_electrons_eV": 3.6, "least_unscreened_plasma_energy_over_polarisations_eV": 2.55, "polarisation_of_plasmon_and_onset": "along c", "lowest_plasmon_eV": 10.88, "interband_onset_eV": null, "reflectance_percent": {"450 nm": 50, "550 nm": 57, "633 nm": 61, "650 nm": 60}, "permittivity_at_633_nm": {"ε1": -4.1, "ε2": 24}, "dip_in_reflectance": {"wavelength_nm": 480, "reflectance_percent": 46}, "interband_ε2": {"0.5 eV": 86, "0.75 eV": 59, "1 eV": 38, "1.25 eV": 28, "1.5 eV": 15, "2 eV": 22, "3 eV": 17, "5 eV": 4.7}, "plasmonic_quality_−ε1/ε2_at_633_nm": 0.17, "colour_CIELAB": {"L*": 80, "a*": 2, "b*": 7, "C*": 8}, "sunlight_absorbed_by_an_opaque_piece_percent": 38, "daylight_through_a_10_nm_film_percent": 25, "width_of_hyperbolic_range_eV": 0.0, "absorption_of_a_small_sphere_in_water_um2_per_um3": {"400 to 700 nm": 16, "700 to 1350 nm": 5.8}, "mean_interband_ε2_from_800_to_2500_nm": 42}, "ground_state": {"method": "r²SCAN", "program": "dft", "energy_above_hull_meV_per_atom": 102, "magnetic_order": "none"}, "notes_on_the_results": {"notes": ["The free electrons' plasma energy is 3.60 eV (2.6 across c and 5.1 along c). The plasmon is given for light polarised along c, where the crystal conducts best. That polarisation's ε₁ first rises through zero at 2.47 eV, but with an ε₂ of 9.7 that is too damped to count as a plasmon. The lowest zero that is sharp, or has little loss, is the plasmon at 10.88 eV.", "Up to 8 eV, the mean ε₂ of the transitions between bands has local peaks of 25 at 1.9 eV and 17 at 2.9 eV. For light polarised along c, the ε₂ of the transitions between bands is already over 1 at 0.3 eV, the lowest energy that is looked at, so no onset is given. A clear window, in which it stays under 1 just above the plasmon, is looked for only where the plasmon lies under 5 eV.", "At 633 nm, depending on the polarisation, it reflects 60% across c and 64% along c, a contrast of 3 points by the unrounded values.", "Between 0.5 and 5 eV, a small sphere of it in water absorbs with its most prominent peak at 2.50 eV, where its cross-section for each volume is 22 μm² per μm³ and ε is 0.48 + 10i for the polarisation that absorbs most. By 5 eV that cross-section has risen further, to 109. The sphere's plasmon needs ε₁ near −3.5 and a small ε₂.", "From 1.57 eV to 1.93 eV, ε₁ is negative for one polarisation and positive for another, and that is the widest of several such stretches. But to count as hyperbolic it has to be larger in size than ε₂ in both, and no such range is 0.05 eV wide. Within that stretch it comes nearest at 1.66 eV, where ε is 6.0 + 17i across c and −4.6 + 13i along c."]}, "run_times": {"this_property": ["r²SCAN single point with independent-particle optics (11 atoms, 360 k-points, 147 bands, k·p interpolation between the k-points): 2.5 min on 4 vCPUs (AMD EPYC)."]}}